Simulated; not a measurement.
{"material": "bilayer Ta₂AgF₁₂", "family": "bilayers of layered halides, oxides and other crystals", "design": {"layer": "Ta2AgF12"}, "joint": "bilayer Ta₂AgF₁₂", "method": "Two layers in vacuum, at 0 K, with their atoms and lattice relaxed in r²SCAN+rVV10 (PAW, 500 eV, and 700 eV for the lattice). They are also pressed up to 1.2 Å closer and relaxed again, and the lower minimum is kept. Stiffnesses are those between the layers' centres of mass, with each plane of atoms free to move as a whole, and that for shear is the mean of two directions. The parted layers keep the joint's lattice. Where a crystal has two unlike gaps that alternate, only one is calculated. Band gaps are found on a k-mesh, where any spin–orbit shift is r²SCAN's, and any shift to HSE06 is interpolated from a mesh that may be coarser. Energies and forces have no spin–orbit coupling or dipole correction. No other stacking, magnetic order or charge-density wave is sought.", "check_against_measurements": {"summary": "The gap was compared with those of 43 bulk crystals (Crystallography Open Database), 36 of them with halogens outermost. On the 40 that gave a value it was 0.02 Å too wide on average, and 0.11 Å off in a change between two of them, against 1.0 Å for predicting none. Only three had gaps under 2 Å, which came out about 0.16 Å too narrow, and without them the error is 0.09 Å against 0.46. All but one had at most 8 atoms in a layer's cell, as only half of the list does. The comparison leaves out hydroxides, which are unchecked, and five layers with pnictogens outermost that had been compared earlier, one of which was 1.1 Å wider than its bulk crystal. The stiffnesses were compared with 13 crystals' each, nearly all from a bulk crystal's elastic constants or vibrations, which needn't be a bilayer's. A change in the shear stiffness was off by a factor of 2.3, against 2.7 for predicting none, and one in the normal stiffness by a factor of 2.6, which is no better than predicting none. Without that same pnictogen the factors are 1.5 and 1.9. The work of separation is unchecked.", "properties": {"gap between the layers": {"bar": "met", "least_change_taken_as_resolved": "0.35 Å"}}, "failed": {"normal stiffness": "an error in a change of 0.96 in the logarithm, against a bar of 0.25 and 0.88 for predicting no change"}}, "caution": "Some of these results are doubtful; see the notes after them.", "start": "The layers began as they lie in a measured crystal, of space group 2 (the Crystallography Open Database's entry 1509318; Angewandte Chemie (German Edition) 99, 685, 1987). Their gap began at 1.12 Å. Once relaxed, they were pressed 1.2 Å closer and relaxed again, which led to the same energy, within 0.002 J/m².", "spins": "The spins began parallel. In one layer as it began, they lower the cell's energy by 0.39 eV. The cell's moment is 2.00 μB.", "k_mesh": [13, 11], "values": {"normal_stiffness_GPa_per_nm": 49.7, "breathing_mode_per_cm": 23.4, "breathing_mode_share_of_rigid_motion": 0.91, "shear_stiffness_GPa_per_nm": 20.9, "shear_modes_per_cm": [13.2, 17.3], "gap_between_outermost_nuclei_angstrom": 0.784, "nearest_atoms": "F–F", "nearest_distance_angstrom": 2.8, "work_of_separation_J_per_m2": 0.264, "rigid_pull_angstrom_and_J_per_m2": [[-0.3565, 0.0815], [-0.1765, 0.0156], [0.0035, 0.0], [0.1835, 0.0106], [0.3635, 0.0337], [0.5435, 0.0613], [0.7235, 0.0892], [0.9035, 0.1151], [1.0835, 0.138]], "one_layer_as_it_lies_in_the_joint": {"method": "HSE06 without spin–orbit coupling", "band_gap_eV": 3.24}, "bilayer": {"method": "HSE06 without spin–orbit coupling", "band_gap_eV": 3.23}}, "structure_before_relaxing": {"lattice_angstrom": [[5.198, 0.0, 0.0], [-2.6923, 4.905, 0.0], [0.0, 0.0, 32.4]], "symbols": ["Ag", "F", "F", "Ta", "F", "F", "F", "Ta", "F", "F", "F", "F", "F", "F", "F", "Ag", "F", "F", "Ta", "F", "F", "F", "Ta", "F", "F", "F", "F", "F", "F", "F"], "positions_angstrom": [[0.0, 0.0, 11.835], [1.57, 1.075, 12.542], [3.931, 0.924, 13.605], [0.128, 3.032, 9.483], [-1.425, 3.981, 10.065], [-0.555, 1.631, 10.696], [3.06, 3.274, 12.974], [2.378, 1.873, 14.187], [0.936, 3.83, 11.128], [1.649, 1.956, 9.413], [-0.698, 2.325, 8.029], [0.874, 4.451, 8.595], [0.856, 2.949, 14.258], [3.204, 2.58, 15.641], [1.632, 0.454, 15.076], [2.264, 2.554, 20.565], [-1.364, 3.629, 21.272], [0.997, 3.478, 22.335], [-0.114, 0.682, 18.213], [3.531, 1.63, 18.794], [1.71, 4.185, 19.426], [2.819, 0.923, 21.704], [-0.556, 4.427, 22.917], [0.694, 1.479, 19.858], [-1.284, 4.51, 18.142], [1.566, 4.88, 16.759], [0.633, 2.101, 17.324], [0.615, 0.598, 22.987], [2.962, 0.229, 24.371], [-1.302, 3.008, 23.805]], "layer": [0, 0, 0, 0, 0, 0, 0, 0, 0, 0, 0, 0, 0, 0, 0, 1, 1, 1, 1, 1, 1, 1, 1, 1, 1, 1, 1, 1, 1, 1]}, "structure": {"lattice_angstrom": [[4.9583, -0.0772, 0.0], [-2.6439, 4.9837, 0.0], [0.0, 0.0, 32.4]], "symbols": ["Ag", "F", "F", "Ta", "F", "F", "F", "Ta", "F", "F", "F", "F", "F", "F", "F", "Ag", "F", "F", "Ta", "F", "F", "F", "Ta", "F", "F", "F", "F", "F", "F", "F"], "positions_angstrom": [[0.027, -0.123, 11.933], [1.644, 1.072, 12.577], [3.904, 0.868, 13.849], [0.033, 2.807, 9.561], [-1.533, 3.804, 10.0], [-0.783, 1.457, 10.803], [3.145, 3.206, 13.069], [2.333, 1.85, 14.305], [0.727, 3.587, 11.288], [1.493, 1.64, 9.596], [-0.741, 2.089, 8.055], [0.898, 4.194, 8.703], [0.871, 3.008, 14.268], [3.126, 2.572, 15.806], [1.477, 0.444, 15.149], [2.094, 2.664, 20.463], [-1.25, 3.937, 21.108], [1.01, 3.721, 22.396], [-0.213, 0.691, 18.091], [3.175, 1.595, 18.548], [1.29, 4.242, 19.328], [2.903, 1.084, 21.593], [-0.557, 4.718, 22.836], [0.477, 1.469, 19.819], [-1.394, 4.517, 18.129], [1.309, 4.876, 16.59], [0.644, 2.097, 17.248], [0.627, 0.901, 22.801], [2.861, 0.452, 24.342], [-1.421, 3.331, 23.694]], "layer": [0, 0, 0, 0, 0, 0, 0, 0, 0, 0, 0, 0, 0, 0, 0, 1, 1, 1, 1, 1, 1, 1, 1, 1, 1, 1, 1, 1, 1, 1]}, "notes_on_the_results": {"warnings": ["These spins may be false, since r²SCAN can give spins, and with them a band gap, to a metal that has neither."]}, "run_times": ["r²SCAN+rVV10 single points, 2 runs (15 atoms): 33 to 40 s each on 16 vCPUs (Intel Xeon).", "r²SCAN+rVV10 relaxation of the lattice in the DFT code, 3 runs (30 atoms): 314 to 4,348 s each on 16 vCPUs (AMD EPYC).", "r²SCAN+rVV10 relaxation, 3 runs (15 to 30 atoms): 215 to 646 s each on 16 vCPUs (AMD EPYC, Intel Xeon).", "r²SCAN+rVV10 single points, 186 runs (30 atoms): 75 to 588 s each on 16 vCPUs (AMD EPYC, Intel Xeon).", "r²SCAN+rVV10 band edges, 4 runs (15 to 30 atoms): 64 to 360 s each on 16 vCPUs (AMD EPYC, Intel Xeon).", "HSE06 band edges, 2 runs (15 to 30 atoms): 716 to 9,213 s each on 16 vCPUs (AMD EPYC)."]}